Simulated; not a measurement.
{"formula": "PbS", "space_group": "Cmcm", "property": "orbital make-up of the electronic states", "method": {"name": "r²SCAN+rVV10, with Löwdin's projections of the states", "program": "our DFT code", "known_error": "In our tests on 61 crystals, our DFT code and VASP agreed within 0.05 eV on a centre and 1 point on a share nine times in ten, but another choice of orbitals often changes a share by 10 to 60% of itself, and typically moves a centre by 0.1 eV, or by 0.3 for an early metal's d and 0.7 for a metal's p."}, "notes": ["Our DFT code projects the states on free atoms' orbitals, made orthogonal by Löwdin's method, and our own script averages over energy, so counts and shares are approximate.", "A shell's centre is the mean energy of the middle 80% of its filled states, over all its element's atoms, and its marks are the means around their 10% and 90% points. Its count includes its share of the bonds, so a formally empty shell has one too.", "Energies are from the valence-band top, and states are counted down to −17 eV. A shell may have gaps between its marks, so its centre is a mean and needn't be a level. Weight in a distant band can pull a mark far out, and the centre too.", "The shares of the highest filled and the lowest empty state are means over any states that are degenerate with them. Those within 0.3 eV can differ, since a flatter band nearby can outweigh that state.", "The rest of the states lies in shells that aren't named, such as most elements' outer s, or in no orbital, as between the atoms.", "These states are calculated without spin–orbit coupling, which would split Pb 6p.", "The remaining notes are on the crystal's structure and ground state.", "Without spin–orbit coupling, the gap in r²SCAN+rVV10 of a compound of Pb, Bi or Po can be far wider than the real one, as it is in PbTe and Bi₂Te₃.", "With spin–orbit coupling a gap in r²SCAN+rVV10 is usually too narrow, so it needn't be nearer the real one than the gap without."], "structure": {"cell": {"a": 4.13, "b": 11.734, "c": 4.258}, "sites": [["Pb", "4c", 0, 0.1276, 0.25], ["S", "4c", 0, 0.3562, 0.25]], "relaxed_in": "r²SCAN+rVV10", "starting_structure": "a calculated one from the Materials Project"}, "values": {"filled_shells": {"Pb 6s": {"electrons_per_atom": 1.9, "centre_eV": -7.0, "lower_mark_eV": -9.8, "upper_mark_eV": -1.4}, "Pb 6p": {"electrons_per_atom": 1.6, "centre_eV": null, "lower_mark_eV": null, "upper_mark_eV": -1.2}, "S 3p": {"electrons_per_atom": 4.7, "centre_eV": -2.14, "lower_mark_eV": -5.3, "upper_mark_eV": -0.7}}, "shares_within_0.3_eV_of_the_valence_band_top_percent": {"S 3p": 70, "Pb 6s": 19, "Pb 6p": 8, "the rest": 2}, "shares_within_0.3_eV_of_the_conduction_band_bottom_percent": {"Pb 6p": 75, "Pb 6s": 9, "S 3p": 4, "the rest": 11}, "shares_of_the_highest_filled_state_percent": {"S 3p": 69, "Pb 6s": 23, "Pb 6p": 6, "the rest": 1}, "shares_of_the_lowest_empty_state_percent": {"Pb 6p": 80, "Pb 6s": 8, "the rest": 11}}, "ground_state": {"method": "r²SCAN+rVV10", "program": "our DFT code", "energy_above_hull_meV_per_atom": 19, "magnetic_order": "none"}, "notes_on_the_results": {"notes": ["Part of Pb 6p lies far down, among the s bands, which pull its lower mark down to −12.4 eV, and can pull its centre too, which comes out at −4.04 eV, so neither is given as a value.", "The remaining notes are on the crystal's structure and ground state.", "The crystal lies 19 meV per atom above another structure of this formula, a measured one (COD 9013402) in space group Fm-3m."]}, "run_times": {"this_property": ["Our DFT code, r²SCAN+rVV10 single point with density of states (4 atoms, 294 k-points, 2,548-point k-mesh for the density of states): 7 s on 16 vCPUs (AMD EPYC)."]}}